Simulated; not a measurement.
{"formula": "RbAuUSe3", "space_group": "Cmcm", "property": "surface energy and band edges", "of": {"face": "(0 1 0)", "termination": "half a plane of Rb, with 2 Se at 1.81 Å beneath it as cut"}, "method": {"name": "r²SCAN+rVV10 on a slab", "program": "dft", "known_error": "Magnets with a gap are untested, and on ten faces of other crystals ionisation energies were on average 0.8 eV too low in r²SCAN and 0.4 eV off in HSE06, and up to 1.7 and 1.1 too low."}, "notes": ["The slab was started in the crystal's magnetic order, and no other was tried at the face.", "Its f electrons can settle in other orbitals than the crystal's, which isn't checked directly. In our tests that moved a metal's surface energy by about 0.1 J/m², and made an oxide's far too high.", "The band edges are the crystal's own, and leave out the face's states in the gap.", "The moments are sizes, for each element's outermost atoms, however deep those lie. Each is within a sphere whose radius is about 0.4 of its atom's shortest bond, so a change in that bond at the face changes the value by that alone.", "The cut leaves half of one plane on each side, and a face that ends in a whole plane can have very different values.", "The cut breaks 17.9 Rb–Se (3.44 to 3.63 Å) bonds per nm², for the two new faces together.", "The slab's atoms weren't shaken in DFT, so any distortion that orders the orbitals at the face may have been missed. In our tests with a U on six faces whose ions have a choice of orbitals, shaking lowered two surface energies, by 12 and 23%.", "The slab is bare and stoichiometric. A learned potential (PET-OMat) chose its cut and starting positions, from which r²SCAN+rVV10 relaxed it, with its middle held. A reconstruction may have been missed.", "The remaining notes are on the crystal's structure and ground state.", "A partly filled 5f shell has several states in r²SCAN, and a calculation can end in one that is up to 0.1 eV per atom above the lowest, with another gap and another ranking of the magnetic orders.", "The ground state's moments on uranium are the spins alone, without the orbital moments that spin–orbit coupling brings. The real moments on uranium, and their order, may be quite different, or they may vanish.", "r²SCAN puts the filled 5f levels of uranium too high and the empty ones too low, so the real gap may be much wider than r²SCAN's.", "r²SCAN+rVV10 can choose the wrong magnetic order, or give one to a crystal that really has none."], "caution": "Some of these results are doubtful; see the notes after them.", "values": {"surface_energy_J_per_m2": 0.36, "ionisation_energy_eV": 2.44, "electron_affinity_eV": 1.94, "gap_at_face_eV": 0.38, "filled_surface_states_above_valence_top_eV": 0.12, "tensile_surface_stress_averaged_over_directions_N_per_m": -0.1, "outer_atoms_move_out_from_slab_middle_A": {"Rb": {"least": -0.38, "greatest": -0.28}}, "moment_within_spheres_of_topmost_atoms_μB": {"U": 2.02}, "their_moment_within_spheres_in_the_crystal_μB": {"U": 2.04}}, "structure": {"cell": {"a": 4.171, "b": 15.013, "c": 10.738}, "sites": [["Rb", "4c", 0, 0.2517, 0.25], ["Au", "4c", 0, 0.5442, 0.25], ["U", "4a", 0, 0, 0], ["Se", "4c", 0, 0.9336, 0.25], ["Se", "8f", 0, 0.3707, 0.5438]], "relaxed_in": "r²SCAN+rVV10", "starting_structure": "a calculated one from the Materials Project", "slab": {"atoms": 72, "thickness_A": 22.5, "surface_cell": {"a": 8.34, "b": 10.74, "gamma": 90.0}}}, "ground_state": {"method": "r²SCAN+rVV10", "program": "dft", "energy_above_hull_meV_per_atom": 0, "magnetic_order": "ferromagnetic", "kind_of_order_is_decided_in_this_method": false}, "notes_on_the_results": {"notes": ["Those differ slightly, which adds to the error of any difference between the runs, and can by itself fail a check.", "A calculation of the band edges in HSE06 failed.", "Spin–orbit coupling is left out, which can narrow the gap, and move a band edge by up to about 1 eV if that has Au or U character.", "The remaining notes are on the crystal's structure and ground state.", "The magnetic order is undecided, since the lowest states are too close to rank with confidence.", "The magnetic order is in doubt, since the runs that ranked the orders may have filled the orbitals differently."]}, "run_times": {"this_property": ["The learned potential PET-OMat, first guess at the structure, which DFT may not use (12 atoms): 9 s on 4 vCPUs (AMD EPYC).", "The learned potential PET-OMat, screening and relaxations of candidate slabs, 3 runs (at most 96 atoms): from 82 s (1 face) to 4.1 min (15 faces) on 16 vCPUs (Intel Xeon), summing to 7.3 min.", "r²SCAN+rVV10 relaxation in a fixed cell, 4 runs (9 k-points, spin-polarised, cell with vacuum): from 2.5 min (48 atoms, 6 steps) to 9.3 min (72 atoms, 5 steps) on 16 vCPUs, summing to 20 min.", "r²SCAN+rVV10 single point, 9 runs (spin-polarised): from 25 s (12 atoms, 99 k-points) to 4.6 min (72 atoms, 12 k-points, cell with vacuum) on 16 vCPUs, summing to 20 min.", "r²SCAN+rVV10 single point with band energies, 3 runs (spin-polarised): from 14 s (12 atoms, 81 k-points, bands at 1 k-point) to 6.2 min (72 atoms, 12 k-points, bands at 14 k-points, cell with vacuum) on 16 vCPUs (AMD EPYC), summing to 11 min.", "r²SCAN+rVV10 single point with band energies (12 atoms, 24 k-points, bands at 1 k-point, spin-polarised): 67 s on 4 vCPUs (Intel Xeon).", "HSE06 single point with band energies, 2 runs (12 atoms, 24 k-points, bands at 2 k-points, spin-polarised): 6.9 to 10 min each on 16 vCPUs (AMD EPYC).", "PBEsol+U single point, 2 runs (12 atoms, 10 k-points, spin-polarised): 14 to 54 s each on 4 vCPUs (AMD EPYC).", "PBEsol+U search for the lowest filling of the orbitals (12 atoms, 10 k-points, spin-polarised, light settings): 1.8 min on 4 vCPUs (AMD EPYC).", "HSE06 single point, with its SCF unconverged, 6 runs (spin-polarised, cell with vacuum): from 20 min (36 atoms, 10 k-points) to 52 min (48 atoms, 4 k-points) on 32 vCPUs (Intel Xeon), summing to 3.5 h.", "r²SCAN+rVV10 relaxation in a fixed cell, 2 runs (36 atoms, spin-polarised, cell with vacuum): 32 min (18 k-points, 4 steps) and 63 min (12 k-points, 8 steps) on 16 vCPUs (AMD EPYC).", "r²SCAN+rVV10 relaxation in a fixed cell (60 atoms, 18 k-points, spin-polarised, cell with vacuum, 5 steps): 2.2 h on 32 vCPUs (Intel Xeon).", "r²SCAN+rVV10 single point, with its SCF unconverged (36 atoms, 39 k-points, spin-polarised, cell with vacuum): 43 min on 16 vCPUs (AMD EPYC).", "r²SCAN+rVV10 single point, with its SCF unconverged (60 atoms, 39 k-points, spin-polarised, cell with vacuum): 40 min on 32 vCPUs (Intel Xeon).", "r²SCAN+rVV10 single point, 2 runs (39 k-points, spin-polarised, cell with vacuum): 61 min (60 atoms) and 68 min (36 atoms) on 32 vCPUs (Intel Xeon).", "r²SCAN+rVV10 single point, out of memory (60 atoms, 39 k-points, spin-polarised, cell with vacuum): 2 s on 32 vCPUs (Intel Xeon).", "Together these used 331 vCPU-hours.", "These runs were for 3 cuts of its faces together."]}}